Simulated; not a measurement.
{"material": "amorphous Sn₅₈In₃₁Ge₁₁ oxide", "family": "amorphous oxide semiconductors", "design": {"base": "Sn", "second": "In", "second_percent": 31, "third": "Ge", "third_percent": 11, "fourth": null, "fourth_percent": 0}, "nominal_atomic_percent": {"Ge": 3.87, "In": 10.9, "O": 64.85, "Sn": 20.39}, "method": "One cell of this glass, which learned potentials quenched from the melt and DFT then relaxed. One cell's values scatter about the glass's. Springs kept the hot anions from pairing. So fast a quench leaves more disorder than a real glass has, and the composition may really crystallise or unmix. VASP then calculated the cells in r²SCAN+rVV10 at one k-point, without spin. A cell counts as relaxed if no force is over 0.15 eV/Å. A learned potential proposes how the ions follow a strain or a field, and directions in which it slides are pinned. That can leave one cell's modulus a fifth too high. The moduli are Voigt's averages, an upper bound. Neighbours are counted within 1.32 times the cation's usual distance to its three nearest anions, and their means are over the cations. The mean bond length averages each kind of bond's median. The formation energy is from the elements' crystals and molecules, whose runs had their own cutoff and k-meshes, with no correction. The electrons' responses are plain r²SCAN's. ε∞ is from our DFT code, by perturbation theory on a 3×3×3 mesh, with the cells as VASP had relaxed them. The ions' part of κ is VASP's, with Born charges from a finite field at one k-point. The spectrum is VASP's, of independent electrons on a 3×3×3 mesh, with the empty bands raised by HSE06's shift. Tauc's line is fitted where α is 30,000 to 200,000 per cm, and no gap is given where it ends well below the cells' lowest transitions. The index is at 633 nm, from our DFT code's ε∞, with that spectrum's dispersion.", "check_against_measurements": {"summary": "Against measurements on dense films and bulk glasses of oxides and oxynitrides, this method's mean error, and its root-mean-square error in a change, were: density 1% low and 5% (45 cases); Young's modulus 18% low and 21% (29 cases); index 1% high and 3% (34 cases); dielectric constant κ 3% low and 37% (76 cases); Tauc gap 13% low and 23% (31 cases, and 1 with no value). Over amorphous materials of all sorts, they were 1% high and 2% for 50 bond lengths, and 1% high and 13% for 53 coordination numbers. No formation energy or thermal conductivity was compared. Those cases had ε∞ from VASP's finite field at one k-point, so the index and κ with our DFT code's ε∞ haven't been compared with measurements.", "properties": {"density": {"bar": "met", "least_change_taken_as_resolved": "12%"}, "Young's modulus": {"bar": "missed, with an error in a change of 21% (23% among films), against a bar of 11% and 64% for predicting no change", "least_change_taken_as_resolved": "26%"}, "refractive index": {"bar": "missed, with an error in a change of 4.1% among films, against a bar of 3.5% and 19% for predicting no change", "least_change_taken_as_resolved": "7%"}, "dielectric constant κ": {"bar": "missed, with an error in a change of 37% (45% among films), against a bar of 15% and 90% for predicting no change", "least_change_taken_as_resolved": "57%"}, "mean bond length": {"bar": "missed, with an error in a change of 2.7% among films, against a bar of 2% and 22% for predicting no change", "least_change_taken_as_resolved": "4%"}, "mean coordination number": {"bar": "missed, with an error in a change of 13% (15% among films), against a bar of 10% and 69% for predicting no change", "least_change_taken_as_resolved": "17%"}}}, "atoms_in_the_cell": {"Ge": 4, "In": 10, "O": 65, "Sn": 21}, "density_g_per_cm3": 6.495, "youngs_modulus_gpa": 130.584, "mean_coordination": 5.771, "mean_bond_length_angstrom": 2.078, "formation_energy_ev_per_atom": -1.761, "static_dielectric_constant": 14.467, "refractive_index": 2.121, "tauc_gap_ev": 2.333, "bulk_modulus_gpa": 118.531, "shear_modulus_gpa": 49.599, "electronic_dielectric_constant": 4.266, "hse06_gap_between_levels_at_gamma_ev": 2.192, "failures": [], "structure_from_the_learned_potential": {"cubic_cell_side_angstrom": 10.842, "positions_angstrom": {"Ge": [[10.608, 1.268, 8.489], [10.778, 3.18, 6.176], [7.942, 2.165, 10.055], [4.489, 8.225, 10.796]], "In": [[0.591, 1.195, 3.431], [5.789, 9.234, 6.151], [8.433, 7.013, 6.406], [6.555, 4.219, 7.105], [5.534, 1.295, 4.304], [8.261, 1.194, 5.713], [0.013, 7.829, 9.625], [1.302, 4.587, 8.299], [8.298, 9.09, 3.824], [8.629, 4.059, 4.186]], "O": [[1.96, 7.285, 5.921], [0.026, 5.074, 6.354], [4.725, 3.441, 8.329], [9.623, 9.434, 2.049], [5.337, 5.648, 2.816], [7.254, 8.365, 7.465], [3.137, 0.564, 8.164], [10.802, 7.191, 0.862], [0.847, 1.276, 9.936], [0.977, 9.425, 0.033], [6.556, 2.197, 6.537], [1.88, 3.384, 6.617], [5.912, 10.543, 7.758], [7.362, 1.705, 0.856], [6.747, 9.952, 10.469], [9.945, 5.789, 3.754], [4.537, 3.065, 3.698], [10.2, 1.529, 1.732], [7.283, 5.341, 5.299], [1.491, 7.315, 3.207], [8.046, 4.578, 2.224], [0.303, 4.439, 1.559], [6.295, 1.398, 9.553], [7.966, 5.609, 7.808], [7.262, 10.197, 2.231], [1.67, 9.965, 3.074], [10.483, 3.132, 8.169], [7.509, 3.505, 9.023], [6.801, 10.627, 4.919], [8.086, 7.264, 2.154], [8.877, 10.497, 6.986], [4.032, 7.533, 3.775], [8.909, 0.905, 9.181], [1.828, 1.887, 1.757], [4.817, 0.845, 2.302], [4.32, 2.257, 0.149], [10.77, 5.701, 9.37], [2.022, 8.462, 8.675], [5.572, 5.144, 10.625], [3.197, 7.427, 0.868], [2.436, 4.99, 4.035], [3.961, 10.027, 10.749], [6.85, 7.889, 4.795], [3.327, 4.464, 1.335], [3.069, 5.592, 8.661], [0.32, 1.351, 6.667], [2.008, 3.595, 10.014], [4.158, 1.78, 6.084], [10.739, 3.068, 4.364], [9.699, 8.241, 5.132], [9.446, 3.177, 10.56], [9.478, 0.296, 4.12], [8.384, 5.912, 0.015], [7.513, 2.182, 3.771], [2.278, 1.7, 4.513], [3.821, 10.051, 5.418], [0.349, 10.359, 8.346], [4.74, 4.817, 5.871], [1.264, 9.93, 5.663], [5.985, 7.799, 0.83], [8.942, 3.133, 6.118], [4.734, 7.439, 6.373], [4.73, 7.892, 9.13], [10.156, 7.733, 7.649], [8.948, 8.83, 9.935]], "Sn": [[3.302, 6.143, 2.431], [9.677, 5.739, 1.684], [3.309, 3.541, 5.232], [5.155, 1.538, 7.883], [9.009, 4.807, 9.282], [7.949, 8.796, 0.832], [6.674, 5.813, 1.271], [0.806, 6.007, 4.755], [8.455, 0.995, 2.426], [0.534, 2.816, 0.478], [2.426, 0.655, 6.225], [2.573, 8.734, 4.516], [3.961, 4.161, 10.084], [0.656, 8.759, 1.863], [10.506, 9.366, 6.654], [3.634, 2.543, 2.008], [7.701, 9.89, 8.632], [3.371, 7.309, 7.776], [5.538, 6.344, 4.739], [2.115, 10.354, 9.574], [5.552, 0.571, 0.43]]}}, "structure_relaxed_by_dft": {"cubic_cell_side_angstrom": 10.832, "positions_angstrom": {"Ge": [[10.593, 1.272, 8.482], [10.76, 3.188, 6.169], [7.929, 2.165, 10.051], [4.488, 8.222, 10.786]], "In": [[0.589, 1.185, 3.43], [5.796, 9.219, 6.143], [8.456, 6.98, 6.394], [6.544, 4.21, 7.104], [5.523, 1.285, 4.302], [8.251, 1.187, 5.706], [0.018, 7.822, 9.618], [1.297, 4.592, 8.297], [8.289, 9.06, 3.818], [8.619, 4.045, 4.173]], "O": [[1.968, 7.282, 5.916], [10.826, 5.089, 6.346], [4.718, 3.439, 8.319], [9.612, 9.444, 2.036], [5.336, 5.645, 2.814], [7.276, 8.349, 7.445], [3.131, 0.565, 8.155], [10.78, 7.191, 0.865], [0.846, 1.278, 9.93], [0.988, 9.415, 0.039], [6.541, 2.188, 6.526], [1.865, 3.416, 6.603], [5.905, 10.524, 7.75], [7.35, 1.691, 0.863], [6.742, 9.938, 10.461], [9.93, 5.779, 3.749], [4.539, 3.068, 3.693], [10.185, 1.539, 1.737], [7.274, 5.322, 5.29], [1.478, 7.319, 3.202], [8.029, 4.56, 2.212], [0.317, 4.451, 1.552], [6.283, 1.397, 9.544], [7.945, 5.616, 7.813], [7.245, 10.172, 2.227], [1.681, 9.965, 3.064], [10.461, 3.139, 8.161], [7.496, 3.503, 9.011], [6.796, 10.609, 4.911], [8.084, 7.259, 2.164], [8.878, 10.49, 6.982], [4.031, 7.534, 3.766], [8.899, 0.901, 9.176], [1.824, 1.877, 1.757], [4.809, 0.832, 2.305], [4.313, 2.252, 0.15], [10.759, 5.701, 9.367], [2.036, 8.471, 8.657], [5.563, 5.121, 10.63], [3.193, 7.427, 0.876], [2.42, 4.992, 4.035], [3.962, 10.024, 10.736], [6.849, 7.872, 4.784], [3.315, 4.455, 1.338], [3.072, 5.591, 8.662], [0.331, 1.361, 6.662], [1.996, 3.591, 10.003], [4.144, 1.789, 6.083], [10.726, 3.061, 4.355], [9.718, 8.219, 5.112], [9.434, 3.179, 10.556], [9.479, 0.278, 4.126], [8.368, 5.919, 0.009], [7.504, 2.17, 3.762], [2.278, 1.705, 4.507], [3.826, 10.051, 5.412], [0.35, 10.35, 8.334], [4.727, 4.818, 5.865], [1.268, 9.919, 5.656], [5.983, 7.786, 0.833], [8.924, 3.127, 6.111], [4.733, 7.432, 6.364], [4.747, 7.877, 9.119], [10.17, 7.715, 7.641], [8.946, 8.815, 9.924]], "Sn": [[3.297, 6.136, 2.431], [9.667, 5.731, 1.685], [3.304, 3.543, 5.226], [5.145, 1.531, 7.877], [8.999, 4.804, 9.272], [7.941, 8.779, 0.826], [6.669, 5.807, 1.27], [0.793, 6.024, 4.755], [8.449, 0.977, 2.428], [0.529, 2.817, 0.487], [2.422, 0.656, 6.217], [2.578, 8.734, 4.509], [3.951, 4.15, 10.074], [0.65, 8.759, 1.864], [10.498, 9.352, 6.644], [3.628, 2.534, 2.01], [7.695, 9.871, 8.624], [3.378, 7.305, 7.774], [5.538, 6.335, 4.735], [2.108, 10.356, 9.567], [5.547, 0.571, 0.431]]}}, "run_times": ["r²SCAN response to a field in our DFT code, 4 runs (97 to 102 atoms): 27 to 30 s each on one H100."]}